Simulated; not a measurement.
{"material": "amorphous Ni₅₃Ir₂₉N₁₃Si₅", "family": "amorphous metals", "design": {"base": "Ni", "second": "N", "second_percent": 13, "third": "Si", "third_percent": 5, "fourth": "Ir", "fourth_percent": 29}, "nominal_atomic_percent": {"Ir": 29.0, "N": 13.0, "Ni": 53.0, "Si": 5.0}, "method": "One cell of this glass, which learned potentials quenched from the melt and DFT then relaxed. One cell's values scatter about the glass's. Where there is nitrogen, springs keep its atoms from pairing while a cell is hot, so a real melt might lose that nitrogen as gas. So fast a quench leaves more disorder than a real glass has, and the composition may really crystallise or unmix. VASP then calculated the cells in r²SCAN at one k-point, without spin. A cell counts as relaxed if no force is over 0.15 eV/Å. For the moduli, our DFT code relaxed the atoms of this cell further, to a tolerance of 0.01 eV/Å, in r²SCAN at one k-point, at VASP's volume and with spin treated as in VASP. No atom moved by more than 0.04 Å. Our DFT code then relaxed the atoms again under each of six strains, at ±1%. A cell gives no moduli if an atom then moves by over 0.15 Å. One k-point is coarse for a metal, so a finer mesh could move the moduli either way. The moduli are Voigt's averages, an upper bound. Neighbours are counted within the mean of their solid-angle shells (but within 0.4 Å of the sum of their covalent radii for a pair with N), and their means are over the atoms. The mean bond length averages each kind of bond's median. The formation energy is from the elements' crystals and molecules, whose runs had their own cutoff and k-meshes, with no correction.", "check_against_measurements": {"summary": "Against measurements on amorphous metals, this method's mean error, and its root-mean-square error in a change, were: density 3% high and 9% (31 cases); Young's modulus 9% low and 17% (58 cases, and 2 with no value). Over amorphous materials of all sorts, they were 1% high and 2% for 50 bond lengths, and 1% high and 13% for 53 coordination numbers. No formation energy or thermal conductivity was compared. Magnetisations were compared almost only for alloys rich in Fe, Co and Ni. The spins start parallel, so a dilute alloy can keep a moment here and really be no ferromagnet, as Co₄₅Y₅₅ did, with 0.12 T. Moduli for which DFT relaxed the atoms under strain, as here, weren't compared with measurements. In those that were, a learned potential proposed how the atoms shift, which relaxes them less fully, and so gives stiffer values. So this record's method is probably further below measured moduli, on average, than that comparison shows.", "properties": {"density": {"bar": "missed, with an error in a change of 9%, against a bar of 5.5% and 80% for predicting no change", "least_change_taken_as_resolved": "10%"}, "Young's modulus": {"bar": "unchecked", "least_change_taken_as_resolved": "22%"}}}, "atoms_in_the_cell": {"Ir": 29, "N": 13, "Ni": 53, "Si": 5}, "density_g_per_cm3": 12.776, "youngs_modulus_gpa": 124.82, "mean_coordination": 10.88, "mean_bond_length_angstrom": 2.507, "formation_energy_ev_per_atom": 0.124, "bulk_modulus_gpa": 217.961, "shear_modulus_gpa": 44.434, "failures": [], "structure_from_the_learned_potential": {"cubic_cell_side_angstrom": 10.516, "positions_angstrom": {"Ir": [[7.393, 9.744, 1.822], [8.317, 8.285, 4.783], [4.939, 10.111, 5.778], [8.272, 2.257, 5.211], [2.28, 4.593, 9.351], [1.082, 0.706, 7.857], [9.608, 10.482, 5.214], [6.892, 3.313, 7.388], [2.165, 5.997, 4.107], [4.303, 3.4, 8.222], [6.377, 3.182, 3.653], [9.164, 1.649, 7.561], [6.887, 0.202, 4.083], [7.581, 8.186, 7.426], [3.361, 1.231, 1.814], [3.526, 9.834, 8.346], [5.315, 10.398, 0.017], [0.303, 2.843, 9.171], [9.978, 6.361, 4.116], [0.993, 8.47, 4.352], [3.964, 6.02, 0.095], [9.505, 7.503, 8.93], [4.789, 7.756, 6.652], [1.155, 8.614, 8.124], [3.19, 7.072, 8.49], [3.031, 5.166, 6.636], [0.494, 4.873, 5.911], [3.372, 1.49, 6.595], [4.28, 3.378, 0.419]], "N": [[2.017, 1.112, 0.454], [8.583, 4.574, 0.317], [9.739, 1.44, 1.228], [3.092, 2.363, 3.455], [8.627, 5.832, 2.824], [5.471, 4.875, 3.544], [9.858, 2.672, 3.92], [8.517, 9.966, 0.147], [0.673, 4.118, 1.725], [0.981, 10.314, 4.943], [5.955, 6.285, 0.237], [4.722, 8.158, 2.907], [1.518, 8.541, 0.788]], "Ni": [[9.852, 5.164, 9.589], [0.849, 6.074, 8.006], [2.066, 5.226, 1.501], [4.853, 9.904, 2.563], [2.166, 7.363, 6.213], [0.735, 0.634, 1.744], [0.877, 7.433, 2.139], [7.207, 3.623, 1.182], [8.216, 3.207, 9.514], [5.742, 7.824, 1.317], [5.86, 1.612, 1.845], [3.561, 8.335, 4.348], [1.698, 2.926, 0.744], [9.101, 1.27, 2.96], [7.031, 5.929, 3.762], [7.793, 6.22, 10.492], [9.688, 9.38, 2.887], [7.478, 8.635, 10.012], [2.086, 0.943, 4.118], [7.392, 0.065, 6.592], [2.467, 3.323, 4.939], [2.32, 9.374, 2.294], [3.503, 7.024, 2.288], [3.382, 8.516, 0.144], [7.848, 5.689, 7.993], [9.549, 9.692, 7.626], [8.72, 4.055, 3.351], [1.755, 3.171, 7.299], [0.268, 2.308, 5.489], [3.858, 4.037, 3.05], [9.733, 3.209, 0.971], [5.426, 1.131, 8.052], [5.994, 8.23, 4.164], [10.08, 7.437, 6.432], [4.767, 3.611, 5.701], [7.989, 1.359, 0.728], [2.298, 9.805, 6.103], [5.788, 7.14, 9.068], [1.544, 10.034, 10.14], [1.263, 6.977, 10.282], [9.992, 8.823, 0.542], [5.457, 5.42, 7.311], [2.888, 1.653, 9.418], [7.534, 0.43, 9.054], [8.374, 4.832, 5.708], [9.938, 5.557, 1.501], [8.34, 7.48, 2.131], [4.774, 5.933, 4.844], [9.858, 0.597, 9.921], [5.596, 5.306, 1.802], [0.621, 3.992, 3.524], [4.552, 1.479, 4.101], [6.084, 4.646, 9.576]], "Si": [[6.84, 6.576, 5.918], [6.091, 2.195, 9.97], [5.858, 9.418, 8.37], [5.961, 1.776, 5.879], [9.497, 4.077, 7.56]]}}, "structure_relaxed_by_dft": {"cubic_cell_side_angstrom": 10.54, "positions_angstrom": {"Ir": [[7.435, 9.792, 1.792], [8.289, 8.306, 4.851], [4.928, 10.107, 5.881], [8.298, 2.26, 5.201], [2.239, 4.602, 9.409], [1.111, 0.675, 7.944], [9.655, 10.486, 5.233], [6.9, 3.236, 7.415], [2.13, 6.019, 4.11], [4.262, 3.401, 8.256], [6.339, 3.135, 3.649], [9.247, 1.608, 7.54], [6.866, 0.153, 4.086], [7.587, 8.156, 7.482], [3.351, 1.313, 1.857], [3.525, 9.841, 8.366], [5.315, 10.517, 10.465], [0.318, 2.815, 9.203], [9.989, 6.426, 4.105], [1.014, 8.503, 4.368], [3.988, 6.006, 0.086], [9.541, 7.536, 8.946], [4.816, 7.705, 6.688], [1.171, 8.644, 8.111], [3.168, 7.072, 8.53], [3.048, 5.212, 6.68], [0.461, 4.914, 5.946], [3.379, 1.537, 6.598], [4.3, 3.369, 0.391]], "N": [[1.956, 1.06, 0.555], [8.671, 4.626, 0.317], [9.769, 1.436, 1.237], [3.133, 2.398, 3.503], [8.642, 5.829, 2.83], [5.437, 4.825, 3.532], [9.846, 2.616, 3.893], [8.421, 10.063, 0.071], [0.665, 4.137, 1.788], [0.991, 10.362, 4.925], [6.016, 6.285, 0.207], [4.691, 8.219, 2.896], [1.825, 8.561, 0.86]], "Ni": [[9.956, 5.197, 9.582], [0.885, 6.141, 8.009], [2.022, 5.272, 1.427], [4.867, 9.947, 2.449], [2.246, 7.425, 6.205], [0.619, 0.397, 1.72], [0.906, 7.535, 2.13], [7.255, 3.681, 1.161], [8.303, 3.321, 9.515], [5.748, 7.84, 1.321], [5.847, 1.684, 1.769], [3.605, 8.364, 4.395], [1.644, 2.913, 0.789], [9.096, 1.164, 2.966], [7.037, 5.839, 3.805], [7.877, 6.275, 10.513], [9.655, 9.283, 2.949], [7.367, 8.674, 10.027], [2.131, 1.011, 4.227], [7.392, 0.012, 6.6], [2.473, 3.426, 4.937], [2.431, 9.413, 2.399], [3.567, 6.962, 2.328], [3.521, 8.554, 0.139], [7.906, 5.679, 8.004], [9.572, 9.665, 7.601], [8.705, 4.037, 3.325], [1.745, 3.207, 7.314], [0.26, 2.353, 5.483], [3.796, 4.096, 2.956], [9.755, 3.227, 0.997], [5.42, 1.135, 8.035], [6.019, 8.175, 4.096], [10.175, 7.474, 6.418], [4.771, 3.596, 5.769], [8.008, 1.45, 0.7], [2.287, 9.87, 6.135], [5.735, 7.132, 9.074], [1.532, 9.962, 10.205], [1.257, 7.14, 10.314], [9.63, 8.712, 0.593], [5.538, 5.352, 7.279], [2.882, 1.588, 9.553], [7.556, 0.461, 9.044], [8.402, 4.824, 5.704], [9.972, 5.631, 1.493], [8.134, 7.46, 2.221], [4.779, 5.895, 4.848], [9.869, 0.578, 9.946], [5.629, 5.318, 1.796], [0.566, 4.026, 3.583], [4.541, 1.388, 4.107], [6.103, 4.685, 9.581]], "Si": [[6.858, 6.596, 5.913], [6.162, 2.29, 9.891], [5.858, 9.442, 8.334], [5.98, 1.754, 5.829], [9.506, 4.021, 7.551]]}}, "run_times": ["tight r²SCAN relaxation in our DFT code, 6 runs (100 atoms): 41 to 103 s each on 16 vCPUs (AMD EPYC).", "r²SCAN relaxations in our DFT code at a strain of each sign, 21 runs (100 atoms): 53 to 383 s each on 16 vCPUs (AMD EPYC, Intel Xeon)."]}